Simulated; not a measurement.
{"material": "amorphous C₄₆H₃₂Si₂₂ at 2.333 g/cm³", "family": "covalent amorphous films", "design": {"base": "C", "second": "Si", "second_percent": 22, "third": "H", "third_percent": 32, "fourth": null, "fourth_percent": 0, "packing": 97}, "nominal_atomic_percent": {"C": 46.0, "H": 32.0, "Si": 22.0}, "method": "One cell of this glass, which learned potentials quenched from the melt and DFT then relaxed. One cell's values scatter about the glass's. Springs hindered gas molecules from forming while it was hot, and where there is Si they also hinder any O from bonding to C or H. The density is an input. So fast a quench leaves far more dangling bonds than a real film has, and the composition may really crystallise or unmix. VASP then calculated the cells in r²SCAN+rVV10 at one k-point, without spin. A learned potential proposes how the ions follow a strain or a field, and directions in which it slides are pinned. That can leave one cell's modulus a fifth too high. The moduli are Voigt's averages, an upper bound. Neighbours are counted within 0.4 Å of the sum of their covalent radii but not across four-membered rings, and their means are over the atoms other than hydrogen. The mean bond length averages each kind of bond's median, and leaves out bonds to hydrogen. The formation energy is from the elements' crystals and molecules, with no correction. The electrons' responses are plain r²SCAN's. The spectrum is of independent electrons on a finer mesh, with the empty bands raised by HSE06's shift. The index is at 633 nm, from ε∞ in a finite field, with that spectrum's dispersion.", "check_against_measurements": {"summary": "Against measurements on deposited films, at their measured densities, this method's mean error, and its root-mean-square error in a change, were: Young's modulus 15% high and 31% (9 cases, and 4 with no value); index 31% high and 76% (10 cases, and 7 with no value); dielectric constant κ 4% low and 23% (13 cases, and 1 with no value). Over amorphous materials of all sorts, they were 1% high and 2% for 50 bond lengths, and 1% high and 13% for 53 coordination numbers. The index did no better than predicting no change. No formation energy or thermal conductivity was compared.", "properties": {"Young's modulus": {"bar": "missed, with an error in a change of 31%, against a bar of 22% and 143% for predicting no change", "least_change_taken_as_resolved": "37%"}, "dielectric constant κ": {"bar": "missed, with an error in a change of 23%, against a bar of 15% and 40% for predicting no change", "least_change_taken_as_resolved": "27%"}, "mean bond length": {"bar": "missed, with an error in a change of 2.7% among films, against a bar of 2% and 22% for predicting no change", "least_change_taken_as_resolved": "4%"}, "mean coordination number": {"bar": "missed, with an error in a change of 13% (15% among films), against a bar of 10% and 69% for predicting no change", "least_change_taken_as_resolved": "17%"}}, "failed": {"refractive index": "an error in a change of 76%, against a bar of 3.5% and 18% for predicting no change"}}, "atoms_in_the_cell": {"C": 60, "H": 42, "Si": 28}, "density_g_per_cm3": 2.333, "youngs_modulus_gpa": 178.627, "mean_coordination": 3.955, "mean_bond_length_angstrom": 1.807, "formation_energy_ev_per_atom": 0.135, "pressure_gpa": 3.294, "static_dielectric_constant": 7.135, "refractive_index": 2.354, "bulk_modulus_gpa": 113.192, "shear_modulus_gpa": 72.203, "electronic_dielectric_constant": 5.334, "hse06_gap_between_levels_at_gamma_ev": 1.416, "failures": [], "structure_from_the_learned_potential": {"cubic_cell_side_angstrom": 10.332, "positions_angstrom": {"C": [[9.34, 9.925, 9.537], [2.915, 4.067, 3.2], [4.632, 7.341, 3.418], [7.944, 9.212, 9.279], [1.699, 3.225, 9.354], [9.114, 3.721, 4.152], [3.542, 9.883, 2.804], [7.64, 8.122, 0.049], [7.514, 10.014, 6.701], [1.94, 9.429, 5.42], [9.374, 5.183, 3.896], [4.857, 0.392, 8.171], [5.508, 6.957, 6.871], [5.693, 4.37, 7.299], [3.32, 7.069, 3.597], [2.686, 1.987, 5.682], [2.667, 0.368, 0.331], [0.313, 5.146, 6.088], [1.85, 3.085, 6.333], [2.867, 6.512, 4.886], [5.987, 0.1, 0.975], [2.488, 7.201, 8.403], [8.424, 4.348, 1.978], [7.803, 5.643, 7.003], [0.772, 3.053, 2.792], [5.049, 7.929, 2.127], [5.965, 1.708, 3.791], [10.13, 5.939, 9.291], [8.663, 0.725, 6.585], [2.668, 7.993, 1.274], [4.284, 1.494, 8.768], [0.661, 9.56, 2.559], [0.061, 8.79, 10.035], [2.51, 1.668, 4.168], [0.151, 3.098, 4.275], [4.091, 9.857, 7.215], [4.972, 5.512, 6.627], [3.463, 5.324, 0.508], [0.97, 3.86, 5.414], [4.816, 8.039, 9.544], [3.877, 8.839, 1.737], [0.584, 4.414, 1.896], [9.613, 5.225, 2.358], [0.107, 5.844, 4.707], [6.939, 6.886, 7.592], [7.5, 9.029, 3.29], [6.303, 5.26, 9.919], [7.054, 4.28, 6.673], [10.232, 7.333, 4.559], [9.371, 0.888, 0.085], [1.286, 0.802, 7.945], [8.321, 3.401, 2.924], [5.517, 4.4, 8.824], [9.986, 8.447, 7.313], [9.581, 6.7, 1.929], [2.261, 2.678, 2.987], [2.258, 7.082, 2.494], [9.491, 3.246, 7.935], [7.152, 1.907, 8.691], [5.871, 3.051, 0.893]], "H": [[8.416, 5.713, 4.02], [5.567, 5.315, 2.344], [5.342, 7.096, 4.195], [5.914, 2.747, 4.125], [3.687, 6.466, 5.563], [7.613, 8.06, 3.777], [8.111, 6.016, 6.019], [3.933, 5.436, 6.947], [8.651, 7.062, 2.382], [9.155, 7.541, 4.582], [4.691, 9.79, 6.289], [5.025, 7.108, 1.401], [8.544, 3.539, 5.063], [6.968, 1.349, 4.012], [2.566, 3.814, 6.742], [5.646, 7.438, 5.899], [6.863, 9.994, 5.829], [6.754, 9.562, 3.878], [6.727, 0.491, 0.281], [2.116, 7.136, 5.381], [9.122, 0.707, 5.586], [0.083, 2.044, 4.561], [4.472, 4.708, 8.893], [7.74, 2.506, 2.818], [3.961, 4.088, 3.512], [5.297, 1.133, 4.432], [8.752, 0.771, 0.985], [3.732, 2.297, 5.781], [5.123, 3.475, 6.995], [6.863, 4.282, 5.595], [3.561, 1.415, 4.004], [3.205, 4.548, 10.139], [2.424, 6.188, 7.984], [0.056, 1.034, 0.459], [2.81, 8.775, 5.312], [4.368, 9.972, 3.51], [2.458, 3.908, 8.964], [1.195, 5.64, 6.534], [8.436, 9.573, 3.36], [0.214, 2.247, 2.31], [4.985, 5.285, 5.558], [10.039, 10.083, 2.563]], "Si": [[5.471, 1.627, 1.951], [0.848, 2.615, 7.791], [0.675, 7.593, 8.686], [3.325, 7.036, 10.122], [5.615, 2.633, 9.41], [2.291, 5.25, 1.925], [2.493, 0.353, 6.637], [1.426, 9.359, 0.843], [7.991, 2.544, 7.172], [1.985, 10.202, 3.721], [2.46, 1.488, 9.284], [5.177, 4.775, 1.035], [10.016, 10.296, 7.833], [0.535, 8.413, 5.806], [7.46, 4.023, 0.462], [6.453, 7.026, 9.452], [0.528, 7.711, 2.871], [6.749, 0.171, 8.351], [1.879, 5.043, 4.425], [8.785, 2.562, 9.598], [9.328, 7.263, 0.202], [9.484, 5.096, 7.676], [6.68, 8.828, 1.63], [4.157, 8.043, 7.833], [3.227, 1.308, 1.866], [0.329, 4.181, 10.3], [4.42, 9.686, 0.201], [8.075, 8.41, 7.512]]}}, "structure_relaxed_by_dft": {"cubic_cell_side_angstrom": 10.332, "positions_angstrom": {"C": [[9.33, 9.939, 9.535], [2.941, 4.041, 3.189], [4.62, 7.344, 3.434], [7.936, 9.2, 9.285], [1.78, 3.234, 9.338], [9.113, 3.712, 4.15], [3.521, 9.889, 2.789], [7.636, 8.117, 0.072], [7.527, 10.008, 6.685], [1.912, 9.456, 5.42], [9.366, 5.18, 3.894], [4.877, 0.383, 8.128], [5.51, 6.946, 6.87], [5.699, 4.355, 7.296], [3.302, 7.083, 3.62], [2.729, 2.016, 5.673], [2.692, 0.333, 0.297], [0.318, 5.14, 6.079], [1.894, 3.115, 6.324], [2.856, 6.504, 4.906], [6.0, 0.103, 0.991], [2.487, 7.2, 8.364], [8.422, 4.347, 1.97], [7.802, 5.631, 7.004], [0.771, 3.052, 2.806], [5.04, 7.92, 2.136], [5.934, 1.714, 3.813], [10.141, 5.957, 9.294], [8.666, 0.738, 6.564], [2.648, 7.995, 1.285], [4.3, 1.469, 8.753], [0.636, 9.584, 2.548], [0.044, 8.808, 10.024], [2.515, 1.67, 4.17], [0.146, 3.079, 4.28], [4.097, 9.853, 7.183], [4.991, 5.499, 6.614], [3.447, 5.351, 0.518], [0.963, 3.845, 5.401], [4.805, 8.066, 9.535], [3.862, 8.828, 1.732], [0.595, 4.424, 1.941], [9.618, 5.224, 2.36], [0.102, 5.839, 4.701], [6.936, 6.876, 7.594], [7.472, 9.019, 3.34], [6.264, 5.266, 9.916], [7.07, 4.248, 6.683], [10.225, 7.33, 4.57], [9.379, 0.911, 0.074], [1.291, 0.816, 7.925], [8.306, 3.404, 2.924], [5.491, 4.39, 8.819], [9.975, 8.453, 7.312], [9.581, 6.698, 1.924], [2.259, 2.664, 2.99], [2.256, 7.101, 2.516], [9.517, 3.248, 7.937], [7.173, 1.894, 8.701], [5.857, 3.061, 0.895]], "H": [[8.404, 5.703, 4.03], [5.582, 5.324, 2.344], [5.322, 7.153, 4.239], [5.839, 2.752, 4.156], [3.678, 6.454, 5.581], [7.526, 8.05, 3.845], [8.105, 6.006, 6.018], [3.946, 5.403, 6.923], [8.656, 7.08, 2.377], [9.149, 7.555, 4.637], [4.683, 9.787, 6.242], [5.048, 7.097, 1.412], [8.545, 3.533, 5.062], [6.951, 1.391, 4.046], [2.601, 3.872, 6.71], [5.649, 7.441, 5.902], [6.872, 9.958, 5.816], [6.713, 9.586, 3.885], [6.749, 0.49, 0.299], [2.111, 7.117, 5.426], [9.115, 0.738, 5.554], [0.063, 2.019, 4.557], [4.435, 4.679, 8.874], [7.694, 2.529, 2.826], [3.996, 4.051, 3.481], [5.282, 1.1, 4.441], [8.784, 0.809, 0.998], [3.781, 2.321, 5.763], [5.128, 3.461, 6.982], [6.878, 4.237, 5.602], [3.559, 1.388, 3.992], [3.167, 4.564, 10.163], [2.412, 6.181, 7.955], [0.079, 1.046, 0.428], [2.776, 8.796, 5.27], [4.353, 9.988, 3.494], [2.57, 3.876, 8.935], [1.211, 5.624, 6.527], [8.425, 9.535, 3.455], [0.207, 2.255, 2.303], [5.025, 5.276, 5.54], [10.014, 10.113, 2.538]], "Si": [[5.467, 1.632, 1.954], [0.881, 2.647, 7.787], [0.669, 7.592, 8.68], [3.313, 7.046, 10.108], [5.644, 2.615, 9.414], [2.29, 5.254, 1.939], [2.508, 0.373, 6.624], [1.404, 9.372, 0.838], [8.013, 2.526, 7.207], [1.961, 10.203, 3.712], [2.47, 1.475, 9.264], [5.152, 4.784, 1.035], [10.011, 10.313, 7.825], [0.546, 8.394, 5.821], [7.46, 4.029, 0.438], [6.436, 7.039, 9.462], [0.509, 7.72, 2.878], [6.764, 0.177, 8.343], [1.88, 5.025, 4.415], [8.855, 2.636, 9.642], [9.326, 7.256, 0.193], [9.494, 5.095, 7.688], [6.689, 8.829, 1.653], [4.149, 8.047, 7.818], [3.222, 1.299, 1.847], [0.361, 4.091, 10.321], [4.435, 9.679, 0.214], [8.085, 8.409, 7.523]]}}, "run_times": ["melt and quenches on learned NEPs in LAMMPS, and an anneal on PET-MAD-S 1.6, 6 runs (126 to 132 atoms): 5,736 to 6,002 s each on 4 vCPUs (AMD EPYC).", "r²SCAN+rVV10 relaxation in VASP, 6 runs (126 to 132 atoms): 414 to 825 s each on 16 vCPUs (AMD EPYC, Intel Xeon).", "r²SCAN response to a field in VASP, 4 runs (130 to 132 atoms): 540 to 1,269 s each on 16 vCPUs (AMD EPYC, Intel Xeon).", "r²SCAN+rVV10 force constants in VASP, 3 runs (130 to 131 atoms): 411 to 687 s each on 16 vCPUs (AMD EPYC, Intel Xeon).", "r²SCAN+rVV10 elastic constants in VASP, 6 runs (126 to 132 atoms): 558 to 804 s each on 16 vCPUs (AMD EPYC, Intel Xeon).", "HSE06 levels in VASP, 4 runs (130 to 132 atoms): 72 to 102 s each on 16 vCPUs (AMD EPYC, Intel Xeon).", "r²SCAN optical spectrum in VASP, 4 runs (130 to 132 atoms): 237 to 371 s each on 16 vCPUs (AMD EPYC, Intel Xeon).", "r²SCAN+rVV10 force constants in VASP, with no result: 344 s on 16 vCPUs (Intel Xeon)."]}